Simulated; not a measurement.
{"formula": "Ni5SnS2", "space_group": "I4/mmm", "property": "band gap", "method": {"name": "HSE06, without phonons or spin–orbit coupling", "program": "dft", "known_error": "In our tests HSE06 left no gap in two magnets that are measured to have one of about 1 eV or more."}, "notes": ["The calculation keeps the crystal's symmetry, so it could miss a gap that needs orbitals or charges to order, or atoms to pair."], "caution": "Some of these results are doubtful; see the notes after them.", "values": {"band_gap_eV": 0.0, "sizes_of_the_largest_moments_within_atomic_spheres_μB": {"Ni": 0.77, "S": 0.11}}, "structure": {"cell": {"a": 3.635, "c": 17.271}, "sites": [["Ni", "2a", 0, 0, 0], ["Ni", "8g", 0, 0.5, 0.1092], ["Sn", "2b", 0, 0, 0.5], ["S", "4e", 0, 0, 0.1796]], "relaxed_in": "r²SCAN+rVV10", "starting_structure": "a guess, made by putting other elements into a known structure and scaling its cell"}, "ground_state": {"method": "r²SCAN+rVV10", "program": "dft", "energy_above_hull_meV_per_atom": 24, "band_gap_eV": 0.0, "band_gap_with_spin_orbit_eV": 0.0, "magnetic_order": "antiferromagnetic", "kind_of_order_is_decided_in_this_method": false}, "notes_on_the_results": {"notes": ["HSE06's run for the gap ends with other moments than the ground state's: the net moment per formula unit goes from 0.00 to 0.67 μB.", "The remaining notes are on the crystal's structure and ground state.", "The magnetic order is undecided, since the lowest states are too close to rank with confidence. DFT often gives a metal weak moments that the real one lacks, so this one's may not be real."]}, "run_times": {"this_property": ["HSE06 single point with band energies, unfinished (8 atoms, 144 k-points, bands at 7 k-points, spin-polarised): 5.0 h on 16 vCPUs (AMD EPYC).", "PBEsol+U single point, 2 runs (8 atoms, 25 k-points, spin-polarised): 7 s each on 4 vCPUs (AMD EPYC).", "PBEsol+U search for the lowest filling of the orbitals (8 atoms, 25 k-points, spin-polarised, light settings): 40 s on 4 vCPUs (AMD EPYC).", "HSE06 single point with band energies (8 atoms, 144 k-points, bands at 7 k-points, spin-polarised): 76 s on 16 vCPUs (AMD EPYC).", "Together these used 80 vCPU-hours."]}}